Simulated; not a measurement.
{"material": "amorphous SiO₂/largely crystalline HfO₂ with an oxide layer of 75% B and 25% Tm", "family": "dipole layers between amorphous silica and largely crystalline hafnia", "design": {"dopant": "Tm", "codopant": "B", "share": 75}, "added_cations_1e14_per_cm2": {"B": 5.44, "Tm": 1.81}, "method": "Learned potentials made this structure. NEP89 quenched the two films, and PET-MAD relaxed them, and then, with every mass set to 25 u, melted the middle of the stack at 5000 K, held it at 3200 K for 4.5 ps, cooled it to 1400 K in 9 ps and then to 100 K, and relaxed it. r²SCAN in our DFT code at 500 eV (PAW, Γ point, dipole correction) then relaxed it for up to 12 steps, towards 0.12 eV/Å. Atoms tagged 0 stayed where the potentials put them, and those tagged 2 moved as one body. The undoped stacks' and crystalline oxides' values were calculated beforehand in our DFT code, with the same PAW files. A threshold shift is the vacuum step of a blank, which is the same stack with a layer of HfO₂, less this stack's. The learned potential is poor for open 4f shells, so it melted Lu in place of Tm, and only the DFT relaxation tells the two apart. There Tm is trivalent, with its 4f electrons held in the core, so their levels are left out of the gap.", "check_against_measurements": "This method missed its check: for six elements, differences between mean shifts were 0.32 V off, where 0.25 was allowed and predicting no change gives 0.44. That supports a large change's direction, and not its size. The other quantities are unchecked. No measured shift was compared for B. No measured shift was compared for Tm.", "limits": "There is no silicon channel, gate metal or fixed charge, and the layer was put at the interface by hand. The potentials have no explicit long-range electrostatics. PET-MAD's energies favour large dipoles more than r²SCAN's do, so it probably exaggerates differences between layers. The slab's free faces can set its gap. The melt's height is fixed by an assumed volume for each oxide, which the added thickness mostly repeats.", "note": "This is one small glass. Its step scatters from glass to glass by 0.6 to 1.2 V, depending on the layer, so only the mean of many is a prediction. A state's shares are as our DFT code divides it among the atoms, and another division would give other shares.", "caution": "Some of these results are doubtful; see the notes after them.", "zero_of_the_shifts": "The blank only adds HfO₂ to HfO₂, which should shift nothing, yet its vacuum step lies 0.26 ± 0.05 V from that of the stack with no layer, for an unknown cause. So the zero of these shifts is unsure by about that much, and those from the blank were mostly more negative than the measured ones. This layer's mean shift is negative from the blank and positive from the stack with no layer, so the calculation doesn't show which way it moves a threshold.", "threshold_shift_of_all_cells_V": {"mean": -0.228, "standard_error": 0.086, "cells": 127, "mean_from_the_stack_with_no_layer": 0.036}, "r2SCAN": {"vacuum_step_hafnia_less_silica_eV": -0.199, "slab_gap_eV": 4.301, "highest_filled_state_shares": {"O": 0.96, "Si": 0.0, "Hf": 0.04, "B": 0.0, "Tm": 0.0}, "lowest_empty_state_shares": {"O": 0.63, "Si": 0.13, "Hf": 0.19, "B": 0.02, "Tm": 0.02}, "threshold_shift_V": -1.294, "largest_force_left_eV_per_angstrom": 0.046, "dopants": {"B": {"effective_coordination_number": 2.94, "oxygen_bond_angstrom": 1.372, "share_of_its_oxygens_on_Si": 0.24, "share_of_its_oxygens_on_Hf": 0.65}, "Tm": {"effective_coordination_number": 4.84, "oxygen_bond_angstrom": 2.187, "share_of_its_oxygens_on_Si": 0.56, "share_of_its_oxygens_on_Hf": 0.44}}, "Si_O_Si_bridges": 43, "oxygens_on_one_Si": 10, "O_O_bonds": 0}, "HSE06_on_that_structure": {"vacuum_step_hafnia_less_silica_eV": -0.262, "slab_gap_eV": 5.318}, "structure_from_the_learned_potentials": {"cell_angstrom": [10.5, 10.5, 29.0], "elements": "O Si Si O O Si Si O O Si O O Si O O O O O Si O O O O O O O O O Si O O Si O O O Si Si O O O Si O O O Si O O Si O O Si Si Si O Si O O O O Si O O Si Si Si O Si Si O O O O Hf Hf O Hf Hf O O O Hf Hf O O O O O O O O O O Hf O O O Hf Hf Hf O O O O O O Hf O Hf O O O O O O O O O Hf Hf Hf O O O Hf O O O Hf O O Hf Hf Hf O O Hf O O Hf O O Hf O Hf O B O Tm B O B O B O B Tm O O O B O O O O", "tags": "10001011111010010011000010101010111011110000100001011100011010100010011012111211221212221212222112122111222112121122222121111112121121222211112211111111111111111111", "positions_angstrom": [[10.398, 0.262, 9.935], [2.773, 7.508, 6.237], [5.548, 6.995, 7.041], [3.584, 1.217, 7.982], [4.793, 10.012, 9.68], [3.217, 6.475, 8.748], [0.188, 4.208, 10.275], [3.086, 3.253, 12.267], [2.547, 0.844, 10.224], [4.796, 0.777, 13.33], [8.245, 2.406, 9.554], [2.497, 7.604, 7.837], [2.162, 2.196, 13.0], [8.548, 8.969, 6.079], [0.393, 4.509, 6.816], [8.58, 7.267, 12.754], [6.854, 7.806, 7.553], [10.115, 5.268, 9.179], [3.984, 0.92, 9.479], [5.473, 0.298, 11.945], [9.142, 8.653, 8.65], [6.147, 5.694, 6.28], [2.276, 0.732, 5.85], [8.913, 0.657, 7.617], [1.459, 4.738, 11.075], [10.33, 0.14, 5.472], [0.945, 1.559, 11.998], [8.212, 4.478, 7.523], [1.02, 1.34, 10.348], [4.796, 1.503, 5.7], [0.66, 2.76, 9.651], [2.027, 4.667, 6.77], [2.812, 6.834, 10.279], [8.872, 9.92, 12.764], [4.898, 2.168, 9.986], [0.05, 9.358, 9.07], [5.303, 3.725, 9.744], [10.31, 0.226, 15.251], [3.2, 1.032, 13.391], [0.88, 6.977, 12.334], [6.69, 4.342, 6.98], [7.545, 0.778, 5.356], [4.416, 7.71, 6.085], [2.776, 3.269, 6.36], [6.09, 9.981, 10.685], [5.593, 3.934, 8.123], [2.401, 5.958, 5.802], [9.656, 5.201, 7.632], [9.346, 6.672, 7.021], [7.854, 1.424, 14.494], [8.824, 0.057, 6.084], [3.015, 4.748, 11.61], [7.845, 8.682, 12.614], [0.859, 8.451, 10.115], [1.202, 10.078, 6.177], [2.55, 5.073, 8.258], [4.798, 6.534, 8.402], [9.39, 3.953, 11.261], [4.126, 4.636, 10.385], [6.364, 1.635, 6.113], [6.638, 4.046, 10.646], [6.475, 1.238, 7.695], [7.979, 3.202, 10.954], [3.366, 1.736, 6.467], [7.773, 1.135, 8.679], [0.888, 9.844, 7.768], [1.804, 7.752, 11.223], [8.456, 7.984, 7.345], [6.737, 3.186, 5.868], [3.32, 5.776, 12.79], [7.317, 0.114, 9.846], [1.851, 8.677, 5.584], [4.96, 3.002, 19.547], [4.54, 2.152, 23.218], [6.875, 8.929, 13.968], [8.152, 0.566, 19.347], [0.802, 3.369, 19.471], [2.789, 1.004, 23.642], [8.836, 7.932, 15.504], [9.796, 3.686, 15.928], [2.787, 10.07, 22.115], [6.293, 10.068, 22.113], [1.967, 1.914, 18.842], [4.54, 3.405, 21.636], [6.384, 10.053, 19.978], [6.292, 8.696, 23.583], [9.79, 8.695, 23.594], [8.051, 8.657, 21.632], [3.713, 5.691, 16.656], [2.788, 6.257, 23.643], [0.491, 9.106, 17.568], [4.54, 0.681, 21.827], [9.788, 4.815, 22.119], [8.04, 5.933, 21.823], [6.291, 1.004, 23.641], [2.717, 9.731, 19.904], [4.789, 7.587, 16.608], [4.54, 7.403, 23.215], [4.657, 9.485, 19.183], [1.032, 8.657, 21.632], [8.042, 3.407, 21.634], [2.767, 4.489, 19.994], [9.482, 2.274, 19.275], [8.05, 0.033, 17.562], [1.039, 0.684, 21.826], [2.786, 4.816, 22.121], [4.538, 5.93, 21.828], [2.751, 5.899, 18.596], [4.152, 7.432, 18.614], [6.291, 3.445, 23.589], [1.341, 4.491, 17.754], [8.042, 0.684, 21.823], [0.898, 8.44, 14.422], [9.779, 9.976, 20.0], [1.039, 3.406, 21.639], [2.786, 8.696, 23.583], [6.29, 6.255, 23.642], [8.042, 2.151, 23.217], [6.29, 4.817, 22.118], [8.083, 3.859, 19.399], [4.541, 8.656, 21.632], [4.454, 3.837, 17.849], [1.334, 7.021, 19.192], [10.126, 7.008, 14.008], [5.249, 9.338, 17.322], [6.777, 8.67, 11.355], [6.778, 2.187, 19.312], [8.041, 7.403, 23.214], [9.821, 4.728, 19.999], [9.786, 3.443, 23.593], [1.441, 9.695, 16.05], [2.698, 7.365, 13.887], [1.036, 7.404, 23.216], [4.187, 1.109, 18.804], [9.787, 6.251, 23.644], [9.79, 10.065, 22.117], [9.79, 1.0, 23.644], [1.037, 5.932, 21.828], [1.258, 4.078, 15.707], [6.237, 4.574, 19.984], [5.726, 2.082, 13.656], [0.948, 8.91, 19.485], [2.79, 3.446, 23.594], [1.039, 2.15, 23.221], [7.814, 2.324, 12.353], [5.512, 8.849, 14.176], [4.889, 10.054, 14.384], [8.295, 10.039, 15.643], [7.98, 6.899, 15.86], [2.921, 8.206, 15.864], [8.846, 4.552, 16.354], [3.228, 3.534, 15.797], [3.875, 4.287, 16.693], [2.776, 8.558, 12.253], [2.904, 1.158, 18.2], [9.78, 1.193, 13.49], [4.84, 7.687, 14.352], [1.16, 5.79, 14.749], [6.745, 7.005, 16.349], [7.084, 1.962, 13.528], [2.616, 0.472, 17.068], [8.653, 5.689, 15.506], [8.163, 4.463, 17.511], [1.151, 2.631, 14.177]]}, "structure_after_r2SCAN": {"cell_angstrom": [10.5, 10.5, 29.0], "elements": "O Si Si O O Si Si O O Si O O Si O O O O O Si O O O O O O O O O Si O O Si O O O Si Si O O O Si O O O Si O O Si O O Si Si Si O Si O O O O Si O O Si Si Si O Si Si O O O O Hf Hf O Hf Hf O O O Hf Hf O O O O O O O O O O Hf O O O Hf Hf Hf O O O O O O Hf O Hf O O O O O O O O O Hf Hf Hf O O O Hf O O O Hf O O Hf Hf Hf O O Hf O O Hf O O Hf O Hf O B O Tm B O B O B O B Tm O O O B O O O O", "tags": "10001011111010010011000010101010111011110000100001011100011010100010011012111211221212221212222112122111222112121122222121111112121121222211112211111111111111111111", "positions_angstrom": [[10.377, 0.257, 9.902], [2.773, 7.508, 6.237], [5.548, 6.995, 7.041], [3.584, 1.217, 7.982], [4.799, 9.984, 9.614], [3.217, 6.475, 8.748], [0.187, 4.176, 10.248], [3.074, 3.13, 12.207], [2.546, 0.827, 10.191], [4.779, 0.666, 13.274], [8.24, 2.402, 9.552], [2.497, 7.604, 7.837], [2.159, 2.054, 12.923], [8.548, 8.969, 6.079], [0.393, 4.509, 6.816], [8.609, 7.213, 12.584], [6.854, 7.806, 7.553], [10.115, 5.268, 9.179], [3.997, 0.9, 9.469], [5.476, 0.2, 11.895], [9.142, 8.653, 8.65], [6.147, 5.694, 6.28], [2.276, 0.732, 5.85], [8.913, 0.657, 7.617], [1.477, 4.668, 11.03], [10.33, 0.14, 5.472], [0.913, 1.503, 11.927], [8.212, 4.478, 7.523], [1.014, 1.322, 10.295], [4.796, 1.503, 5.7], [0.644, 2.736, 9.588], [2.027, 4.667, 6.77], [2.82, 6.82, 10.264], [8.819, 9.89, 12.701], [4.932, 2.133, 9.979], [0.05, 9.358, 9.07], [5.315, 3.699, 9.739], [10.253, 0.096, 15.132], [3.177, 0.873, 13.287], [0.868, 6.858, 12.235], [6.69, 4.342, 6.98], [7.545, 0.778, 5.356], [4.416, 7.71, 6.085], [2.776, 3.269, 6.36], [6.094, 9.922, 10.62], [5.593, 3.934, 8.123], [2.401, 5.958, 5.802], [9.656, 5.201, 7.632], [9.346, 6.672, 7.021], [7.758, 1.303, 14.433], [8.824, 0.057, 6.084], [3.018, 4.636, 11.585], [7.85, 8.617, 12.488], [0.865, 8.444, 10.093], [1.202, 10.078, 6.177], [2.55, 5.073, 8.258], [4.798, 6.534, 8.402], [9.401, 3.918, 11.251], [4.116, 4.582, 10.356], [6.364, 1.635, 6.113], [6.647, 4.056, 10.625], [6.475, 1.238, 7.695], [7.97, 3.193, 10.954], [3.366, 1.736, 6.467], [7.773, 1.135, 8.679], [0.888, 9.844, 7.768], [1.788, 7.707, 11.195], [8.456, 7.984, 7.345], [6.737, 3.186, 5.868], [3.336, 5.655, 12.756], [7.323, 0.102, 9.827], [1.851, 8.677, 5.584], [4.909, 2.799, 19.326], [4.499, 1.896, 23.0], [6.849, 8.765, 13.832], [8.105, 0.342, 19.174], [0.744, 3.118, 19.282], [2.748, 0.747, 23.424], [8.78, 7.718, 15.376], [9.744, 3.452, 15.565], [2.746, 9.813, 21.896], [6.251, 9.812, 21.894], [1.96, 1.71, 18.664], [4.498, 3.149, 21.418], [6.345, 9.815, 19.773], [6.251, 8.439, 23.364], [9.749, 8.438, 23.376], [8.009, 8.401, 21.413], [3.626, 5.492, 16.423], [2.746, 6.0, 23.425], [0.466, 8.935, 17.381], [4.499, 0.424, 21.609], [9.746, 4.558, 21.9], [7.998, 5.676, 21.605], [6.25, 0.747, 23.423], [2.661, 9.495, 19.677], [4.759, 7.372, 16.458], [4.498, 7.146, 22.996], [4.617, 9.257, 19.002], [0.99, 8.4, 21.413], [8.001, 3.151, 21.416], [2.757, 4.258, 19.778], [9.45, 2.037, 19.074], [8.018, -0.216, 17.402], [0.998, 0.427, 21.607], [2.745, 4.56, 21.903], [4.497, 5.674, 21.61], [2.723, 5.672, 18.396], [4.129, 7.192, 18.446], [6.25, 3.188, 23.371], [1.268, 4.265, 17.569], [8.001, 0.427, 21.604], [0.827, 8.28, 14.328], [9.735, 9.74, 19.792], [0.997, 3.149, 21.42], [2.744, 8.439, 23.364], [6.248, 5.998, 23.423], [8.001, 1.894, 22.998], [6.248, 4.56, 21.9], [8.04, 3.618, 19.168], [4.499, 8.399, 21.413], [4.431, 3.646, 17.608], [1.297, 6.784, 18.953], [10.083, 6.849, 13.887], [5.234, 9.11, 17.15], [6.783, 8.591, 11.226], [6.73, 1.965, 19.092], [8.0, 7.146, 22.996], [9.768, 4.49, 19.776], [9.744, 3.186, 23.374], [1.394, 9.565, 15.891], [2.65, 7.218, 13.835], [0.995, 7.147, 22.997], [4.168, 0.888, 18.614], [9.745, 5.995, 23.425], [9.749, 9.808, 21.898], [9.748, 0.743, 23.425], [0.996, 5.675, 21.609], [1.227, 3.928, 15.562], [6.2, 4.346, 19.75], [5.652, 2.01, 13.579], [0.896, 8.667, 19.291], [2.748, 3.189, 23.376], [0.997, 1.893, 23.002], [7.772, 2.33, 12.346], [5.489, 8.722, 14.062], [4.913, 9.942, 14.313], [8.246, 9.849, 15.47], [7.926, 6.669, 15.682], [2.882, 8.052, 15.757], [8.803, 4.299, 16.073], [3.181, 3.331, 15.569], [3.832, 4.086, 16.464], [2.736, 8.492, 12.252], [2.895, 0.965, 18.008], [9.733, 1.232, 13.483], [4.806, 7.57, 14.226], [1.129, 5.644, 14.622], [6.694, 6.752, 16.175], [7.014, 1.892, 13.486], [2.609, 0.336, 16.845], [8.592, 5.468, 15.281], [8.167, 4.152, 17.248], [1.144, 2.452, 14.098]]}, "notes_on_the_results": {"known_limit": "Where our DFT code holds a lanthanide's 4f shell in the core, it uses pslibrary's PAW files with an added f projector. That projector was set by agreement with VASP, so a repeat in VASP isn't wholly independent. "}, "run_times": ["melt and quench of 2 cells with the learned potential PET-MAD, 64 runs (164 atoms): 2,099 to 4,952 s each on 4 vCPUs (AMD EPYC, Intel Xeon).", "r²SCAN relaxation in our DFT code, 128 runs (164 atoms): 104 to 811 s each on 16 vCPUs (AMD EPYC, Intel Xeon).", "HSE06 single point in our DFT code, 4 runs (164 atoms): 453 to 1,046 s each on 16 vCPUs (AMD EPYC, Intel Xeon)."]}